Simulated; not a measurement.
{"formula": "LaTiO2N", "space_group": "Imma", "property": "relaxed structure and formation energy", "method": {"name": "r²SCAN", "program": "dft", "known_error": "On oxides and halides in our tests, it missed measured formation enthalpies by 0.07 eV per atom and volumes by 1% on average. Its competing phases and elements may have used any of our builds. Put on one zero, their energies agreed within 0.13 meV per atom in nine of ten, but about one magnetic run in fifty ended in another state."}, "notes": ["A learned potential took the relaxation's first steps, and DFT finished it. No distortion of lower symmetry was looked for, except any that an order of spins or orbitals brings, so the crystal may be unstable against one.", "The hull is built from a list of measured and predicted phases of these elements, in the same method. Most of those were relaxed by a learned potential and then loosely by DFT, which in a few left the potential's cell as it was.", "In our tests the cohesive energies of 22 transition metals missed by 0.4 eV per atom on average, and a compound carries its elements' errors in proportion.", "The gap in r²SCAN is typically 20 to 30% too narrow, by our tests."], "values": {"formation_energy_eV_per_atom": -2.942, "energy_above_hull_meV_per_atom": 51, "cohesive_energy_eV_per_atom": 6.76, "band_gap_eV": 1.27, "gap_is_direct": true, "least_direct_gap_eV": 1.27, "density_g_per_cm3": 6.32, "volume_Å3_per_atom": 12.23, "magnetic_order": "none", "dimensions_of_bonding": 3, "is_polar": false, "nearest_neighbours_Å": {"Ti–O": 1.98, "Ti–N": 2.02, "La–N": 2.44}, "neighbours": {"La": "3 N (1 at 2.44 and 2 at 2.78 Å) and 8 O (4 at 2.61 and 4 at 2.99 Å) [1 more N at 3.14 Å]", "Ti": "4 O at 1.98 Å and 2 N at 2.02 Å [TiO₄N₂ octahedron]", "O": "2 Ti at 1.98 Å (165° apart) and 4 La (2 at 2.61 and 2 at 2.99 Å)", "N": "2 Ti at 2.02 Å (160° apart) and 3 La (1 at 2.44 and 2 at 2.78 Å)"}, "shortest_distances_of_other_pairs_Å": {"La–Ti": 3.4, "La–La": 3.91, "Ti–Ti": 3.92}, "lowest_mixture_of_other_formulas": [{"formula": "La2TiO5", "space_group": "Pnma", "share_of_atoms": 0.4, "formation_energy_eV_per_atom": -3.678, "structure_is_from": "the Materials Project"}, {"formula": "Ti8N9", "space_group": "P-1", "share_of_atoms": 0.319, "formation_energy_eV_per_atom": -1.872, "structure_is_from": "our own calculations"}, {"formula": "La2O3", "space_group": "P-3m1", "share_of_atoms": 0.25, "formation_energy_eV_per_atom": -3.683, "structure_is_from": "the Materials Project"}, {"formula": "N2", "space_group": "Pa-3", "share_of_atoms": 0.031, "formation_energy_eV_per_atom": -0.016, "structure_is_from": "the Materials Project"}], "energy_above_that_mixture_meV_per_atom": 47}, "structure": {"cell": {"a": 5.519, "b": 7.952, "c": 5.571}, "sites": [["La", "4e", 0, 0.25, 0.4988], ["Ti", "4a", 0, 0, 0], ["O", "8g", 0.25, 0.0335, 0.25], ["N", "4e", 0, 0.25, 0.9359]], "relaxed_in": "r²SCAN", "before_relaxation": {"source": "a calculated one from the Materials Project", "space_group": "Imma", "cell": {"a": 5.555, "b": 7.996, "c": 5.616}, "sites": [["La", "4e", 0, 0.25, 0.4996], ["Ti", "4a", 0, 0, 0], ["O", "8g", 0.25, 0.0351, 0.25], ["N", "4e", 0, 0.25, 0.9323]]}}, "notes_on_the_results": {"notes": ["Through its 8 O and 3 N, La shares faces with 4 La and 6 Ti, edges with 2 La and 2 Ti, and corners with 10 La. Through its 4 O and 2 N, Ti shares faces with 6 La, edges with 2 La, and corners with 6 Ti (Ti–O/N–Ti 160 to 165°).", "The formation energy is relative to double hcp La, ω-Ti (lower in r²SCAN than its usual form), O₂ molecules and N₂ molecules.", "The crystal lies 51 meV per atom above another structure of this formula, one from the Materials Project in space group I2_12_12_1. That structure has a formation energy of −2.993 eV per atom and 12.3 Å³ per atom, and is listed with 10 atoms in its primitive cell. On its own mesh of k-points, that structure's gap is 1.6 eV in r²SCAN.", "No moments survive from a start with parallel spins.", "The band gap is direct, at Γ."]}, "run_times": {"relaxation_and_ground_state": ["The learned potential PET-MAD, first guess at the structure, which DFT may not use (10 atoms): 13 s on 4 vCPUs (AMD EPYC).", "r²SCAN single point, 2 runs (10 atoms): 8 s (72 k-points, spin-polarised) and 10 s (300 k-points) on 4 vCPUs (AMD EPYC).", "r²SCAN relaxation (10 atoms, 72 k-points, 6 steps): 11 s on 4 vCPUs (Intel Xeon).", "r²SCAN single point with band energies, 2 runs (10 atoms, 72 k-points): 7 s (bands at 28 k-points) and 11 s (bands at 95 k-points) on 4 vCPUs (AMD EPYC).", "Together these used 4.0 vCPU-minutes."]}}